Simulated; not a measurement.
{"formula": "BiPdCl6", "space_group": "C2/m", "property": "orbital make-up of the electronic states", "method": {"name": "r²SCAN+rVV10, with Löwdin's projections of the states", "program": "our DFT code", "known_error": "In our tests on 61 crystals, our DFT code and VASP agreed within 0.05 eV on a centre and 1 point on a share nine times in ten, but another choice of orbitals often changes a share by 10 to 60% of itself, and typically moves a centre by 0.1 eV, or by 0.3 for an early metal's d and 0.7 for a metal's p."}, "notes": ["Our DFT code projects the states on free atoms' orbitals, made orthogonal by Löwdin's method, and our own script averages over energy, so counts and shares are approximate.", "A shell's centre is the mean energy of the middle 80% of its filled states, over all its element's atoms, and its marks are the means around their 10% and 90% points. Its count includes its share of the bonds, so a formally empty shell has one too.", "Energies are from the valence-band top, and states are counted down to −12 eV, or −17 for Bi 6s, Bi 6p and Cl 3p. A shell may have gaps between its marks, so its centre is a mean and needn't be a level. Weight in a distant band can pull a mark far out, and the centre too.", "The shares of the highest filled and the lowest empty state are means over any states that are degenerate with them. Those within 0.3 eV can differ, since a flatter band nearby can outweigh that state.", "The rest of the states lies in shells that aren't named, such as most elements' outer s, or in no orbital, as between the atoms. Most metals' empty p shells aren't projected on, so their neighbours' counts and shares take in part of that weight.", "These states are calculated without spin–orbit coupling, which would split Bi 6p.", "The remaining notes are on the crystal's structure and ground state.", "Without a U, the gap in r²SCAN+rVV10 of a compound with moments on an open d shell can be several times too narrow.", "r²SCAN+rVV10 can choose the wrong magnetic order, or give one to a crystal that really has none."], "caution": "The crystal's structure or ground state is in some doubt; see the notes after the results.", "values": {"filled_shells": {"Bi 6s": {"electrons_per_atom": 2.0, "centre_eV": -9.94, "lower_mark_eV": -13.5, "upper_mark_eV": -2.7}, "Bi 6p": {"electrons_per_atom": 1.8, "centre_eV": null, "lower_mark_eV": null, "upper_mark_eV": -2.7}, "Pd 4d": {"electrons_per_atom": 8.5, "centre_eV": -3.57, "lower_mark_eV": -5.4, "upper_mark_eV": -1.3}, "Cl 3p": {"electrons_per_atom": 5.4, "centre_eV": -2.88, "lower_mark_eV": -5.0, "upper_mark_eV": -1.4}}, "shares_within_0.3_eV_of_the_valence_band_top_percent": {"Cl 3p": 61, "Pd 4d": 36, "the rest": 3}, "shares_within_0.3_eV_of_the_conduction_band_bottom_percent": {"Cl 3p": 55, "Pd 4d": 40, "the rest": 5}, "shares_of_the_highest_filled_state_percent": {"Cl 3p": 65, "Pd 4d": 32, "the rest": 2}, "shares_of_the_lowest_empty_state_percent": {"Cl 3p": 49, "Pd 4d": 44, "Bi 6p": 2, "the rest": 6}}, "structure": {"cell": {"a": 7.526, "b": 9.896, "c": 6.736, "beta": 111.34}, "sites": [["Bi", "2a", 0, 0, 0], ["Pd", "2c", 0, 0, 0.5], ["Cl", "4i", 0.2688, 0, 0.4098], ["Cl", "8j", 0.1412, 0.1727, 0.7794]], "relaxed_in": "r²SCAN+rVV10", "starting_structure": "a calculated one from the Alexandria database"}, "ground_state": {"method": "r²SCAN+rVV10", "program": "our DFT code", "energy_above_hull_meV_per_atom": 106, "magnetic_order": "antiferromagnetic", "kind_of_order_is_decided_in_this_method": false}, "notes_on_the_results": {"notes": ["Part of Bi 6p lies far down, among the s bands, which pull its lower mark down to −15.3 eV, and can pull its centre too, which comes out at −5.55 eV, so neither is given as a value.", "The remaining notes are on the crystal's structure and ground state.", "The magnetic order is undecided, since the orders that were compared may have ended in different structures or states.", "Against the structure on which the magnetic orders were first compared, the lowest one's relaxation strains the crystal by up to 3.5% and shifts atoms by up to 0.08 Å."]}, "run_times": {"this_property": ["Our DFT code, r²SCAN+rVV10 single point with density of states (16 atoms, 75 k-points, 500-point k-mesh for the density of states, spin-polarised): 81 s on 16 vCPUs (Intel Xeon)."]}}